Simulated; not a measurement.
{"material": "amorphous Si₄₂Ti₃₂Ge₂₆ oxide", "nominal_atomic_percent": {"Ge": 8.67, "O": 66.67, "Si": 14.0, "Ti": 10.67}, "how_its_cells_were_made": "The learned potential PET-MAD-S 1.6 cooled 6 melts of about 100 atoms (starting temperature 3900 to 4200 K) at 86 to 93 K/ps, with its pressure corrected to DFT's, to 45% of their starting temperature, and then to 300 K in a few ps. VASP, in r²SCAN+rVV10 without spin, then relaxed each glass's atoms and volume at 0 K. Springs kept the hot anions from pairing. So fast a quench leaves more disorder than a real glass has, and the composition may really crystallise or unmix.", "cell": "Number 2 of 6. One cell's values scatter about the glass's.", "atoms_in_the_cell": {"Ge": 9, "O": 68, "Si": 14, "Ti": 11}, "structure": {"method": "A learned potential's quench, last relaxed in r²SCAN+rVV10 by our DFT code.", "cubic_cell_side_angstrom": 11.127, "positions_angstrom": {"Ge": [[10.28, 5.64, 8.04], [2.64, 5.05, 4.59], [9.85, 7.12, 10.55], [3.66, 9.98, 7.87], [4.38, 9.49, 4.8], [1.16, 9.32, 4.47], [5.03, 0.17, 2.4], [1.7, 4.13, 7.4], [1.36, 3.31, 1.83]], "O": [[4.45, 3.4, 10.19], [8.36, 9.75, 3.75], [3.76, 10.43, 1.64], [10.76, 3.64, 1.91], [3.93, 2.72, 3.84], [5.69, 9.23, 3.56], [9.32, 9.77, 6.72], [1.01, 10.33, 1.39], [7.28, 7.68, 4.97], [4.92, 2.13, 6.42], [0.34, 10.24, 8.59], [4.4, 0.19, 4.07], [5.16, 1.6, 1.37], [5.93, 6.25, 0.82], [0.01, 7.04, 7.33], [9.76, 10.15, 10.88], [2.15, 3.75, 0.38], [3.71, 5.78, 10.75], [5.1, 9.89, 8.82], [0.77, 0.95, 10.24], [10.51, 5.65, 9.78], [10.05, 0.54, 2.3], [10.67, 7.67, 0.85], [7.61, 0.45, 0.07], [2.0, 1.26, 5.84], [2.86, 8.43, 7.85], [0.76, 11.04, 4.02], [9.44, 0.87, 4.99], [7.41, 9.37, 9.84], [8.91, 4.3, 4.12], [11.07, 4.33, 7.22], [6.31, 3.88, 3.5], [2.58, 3.86, 5.89], [6.47, 4.68, 8.94], [4.06, 10.54, 6.24], [1.48, 1.63, 2.27], [6.8, 8.35, 7.48], [5.59, 7.39, 9.57], [7.26, 0.87, 6.57], [4.78, 8.02, 5.77], [10.88, 6.16, 3.03], [1.71, 4.43, 3.21], [8.61, 5.63, 7.59], [8.15, 2.46, 2.41], [6.82, 0.37, 2.68], [1.97, 6.52, 5.22], [0.11, 3.04, 4.71], [0.89, 9.01, 6.15], [2.83, 9.07, 4.07], [10.78, 1.26, 7.14], [1.9, 7.58, 1.9], [6.18, 2.08, 8.71], [8.01, 5.11, 1.88], [1.85, 2.76, 8.42], [2.3, 5.7, 7.89], [2.77, 0.2, 8.47], [4.37, 4.16, 1.65], [6.2, 5.93, 6.62], [9.85, 8.19, 9.16], [4.24, 5.3, 4.01], [8.74, 0.33, 8.8], [1.87, 9.15, 10.54], [7.53, 7.7, 2.33], [8.23, 6.83, 11.03], [7.21, 3.49, 6.75], [4.25, 8.2, 0.49], [0.01, 8.62, 3.38], [6.92, 3.16, 11.04]], "Si": [[6.26, 7.49, 6.21], [7.83, 3.95, 2.98], [6.23, 8.74, 8.95], [7.14, 4.94, 7.48], [0.52, 0.33, 2.41], [7.44, 6.49, 1.26], [7.22, 8.59, 3.64], [8.39, 10.62, 10.16], [6.39, 2.12, 7.1], [0.33, 7.46, 2.26], [4.74, 3.97, 3.2], [3.69, 4.27, 0.19], [6.0, 3.33, 9.72], [4.86, 6.91, 10.93]], "Ti": [[0.2, 1.43, 5.35], [10.62, 8.95, 7.66], [3.7, 1.54, 5.25], [8.6, 0.38, 3.4], [8.99, 0.39, 7.0], [10.63, 4.44, 3.53], [1.9, 7.2, 6.94], [2.73, 9.01, 1.01], [1.19, 1.04, 8.49], [0.44, 10.32, 10.6], [6.97, 1.77, 1.07]]}}, "density": {"method": "The volume that VASP's r²SCAN+rVV10 gave after the learned potential's quench.", "known_error": "It was 4% from the measured density (root mean square) in 45 oxide glasses and dense films.", "g_per_cm3": 3.21}, "thermal_conductivity": {"method": "Calculated by the harmonic theory of Allen and Feldman, in r²SCAN+rVV10 without spin, by our plane-wave PAW DFT code. That relaxed the cell's atoms again at its volume, to 0.003 eV/Å, and found its force constants by perturbation theory, at 500 eV and Γ. They were interpolated to 4×4×4 wavevectors, with the long-ranged forces of the Born charges. A mode's diffusivity sums its couplings to the others by the heat flux, and we gave that sum's delta function a Gaussian's standard deviation of 1.3 meV, which is four spacings of the lower half of the modes. The modes have Bose–Einstein statistics, and the structure is frozen at every temperature. Anharmonicity, the long free paths of sound waves, any electrons' heat and a film's interfaces are left out.", "known_error": "It usually reads low, and it failed its check on films. For about 55 bulk oxide glasses at room temperature, it gave a median 0.8 of the measured value, and 0.65 to 1.1 for eight in ten. About a quarter of those were measured as diffusivities, which we multiplied by our own heat capacities. For 19 oxide and nitride films the median was 0.8 too, but that range was 0.5 to 1.6, and it predicted the changes between one laboratory's films no better than assuming none. In–Zn and In–Ga–Zn oxides read 0.45 to 0.75, and no oxide of Hf or Zr could be checked. Other temperatures are nearly unchecked, and the cold values can be much lower still, as Si₃N₄'s was at 100 K.", "at_300_k_w_per_m_k": 0.835, "along_x_y_and_z_at_300_k_w_per_m_k": [0.795, 0.878, 0.831], "by_temperature_w_per_m_k": {"100 K": 0.444, "150 K": 0.602, "200 K": 0.706, "250 K": 0.78, "300 K": 0.835, "400 K": 0.908, "500 K": 0.954, "600 K": 0.983}}, "dielectric_response": {"method": "Perturbation theory in r²SCAN+rVV10 by our DFT code, on a shifted 2×2×2 mesh, with the ions' part from the harmonic modes at Γ. One soft mode can dominate that part in a cell.", "known_error": "These weren't themselves checked against measurements. In 356 oxide cells both constants were a median 2% above those of a method in VASP, whose static constant erred by about 25% against measured oxides. That one was 1.6 to 1.8 times too high for five of nine films with much La or Zr, and only 0.4 to 0.6 of the four highest measured constants, those of Nb₂O₅, SrTa₂O₆, LaLuO₃ and a bismuth borate.", "electronic_dielectric_constant": 3.12, "static_dielectric_constant": 7.75, "mean_born_charges_e": {"Ge": 3.55, "O": -1.93, "Si": 3.67, "Ti": 4.33}}, "run_times": ["r²SCAN+rVV10 relaxation, perturbation theory with a field and Allen–Feldman sums in our DFT code (102 atoms): 586 s on 16 vCPUs (AMD EPYC)."]}